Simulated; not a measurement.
{"title": "Li dissolved in Ag", "series": ["Guests in Ag, on the host's site", "Li in elemental metals, on the host's site"], "method": "Plane-wave PAW DFT in our DFT code, in a neutral periodic cell of the ideal crystal, of fixed size, at 0 K, with no zero-point energy or spin–orbit coupling. The learned potential PET-MAD-S 1.6 proposed starting structures, and gives none of the values. r²SCAN relaxed them with quicker settings: a 2×2×2 k-mesh, a smearing of 0.2 eV, coarser grids, larger cores for a host's late metals, and plane waves that fade out around 390 eV. r²SCAN's energies are single points at those structures, on a 6×6×6 mesh (interpolated from a coarser one) with that cutoff at 450 eV and a search for lower electronic and magnetic states, and are extrapolated from a smearing of 0.1 eV to none. PBEsol, RPBE and optB86b-vdW gave single points on the coarse mesh, with spin only where r²SCAN has moments and with those structures stretched to each one's own lattice, and take r²SCAN's correction for the mesh.", "definitions": "A solution energy is that of putting one guest atom in the crystal, and is positive where that costs energy. The guest comes from body-centred cubic Li. A removed host atom joins the host. A relaxation volume is by how much the defect would swell a free crystal, from the cell's pressure. The strain energy is roughly what that swelling would take off the solution energy, and hasn't been taken off. A route's highest saddle includes the making of any vacancy, and so is its activation energy in equilibrium, along its easiest direction. Routes and sites that aren't listed aren't compared, and may be lower.", "known_errors": "These solution energies haven't been checked against measurements. In metals, solutes' activation energies by vacancies were on average 6% off the measured ones, and their differences 74%. That misses our mark for the differences. In tests, a final mesh 1.6 times as dense moved 9 solution energies by 0.03 eV on average (0.9% of their size, and 0.06 eV at most). Cells of twice the size moved 15 solution energies by 0.05 eV on average (1.4% of their size, and 0.19 eV at most). VASP in our DFT code's place moved 9 solution energies by 0.01 eV on average (0.3% of their size, and 0.03 eV at most).", "host": {"name": "Ag", "structure": "face-centred cubic", "space_group": "Fm-3m (225)", "r²SCAN lattice constants, Å": [4.105, 4.105, 4.105], "r²SCAN bulk modulus, GPa": 104, "supercell": "108 sites, at least 12.31 Å from their images"}, "sites": {"on the Ag site": {"solution energy, eV": {"r²SCAN": -0.45, "PBEsol": -0.55, "RPBE": -0.58, "optB86b-vdW": -0.53}, "agreement": "r²SCAN, PBEsol, RPBE and optB86b-vdW put it from -0.58 to -0.45 eV, a spread of 29% of r²SCAN's value.", "in r²SCAN": {"guest's nearest atoms' distances, Å": {"Ag": [2.88, 2.88, 2.88, 2.88, 2.88, 2.88, 2.88, 2.88, 2.88, 2.88, 2.88, 2.89]}, "guest's Bader charge, e": 0.87, "guest's Bader volume, Å³": 3.6, "guest's moment, μB": 0.0, "relaxation volume, Å³": -2.4, "those distances in the perfect crystal, Å": {"Ag": [2.9, 2.9, 2.9, 2.9, 2.9, 2.9, 2.9, 2.9, 2.9, 2.9, 2.9, 2.9]}, "guest's distance from the site, Å": 0.0, "largest move of a host atom, Å": 0.02, "strain energy of the fixed cell, eV": 0.0, "atoms around the guest (x y z from it, Å)": "Ag 0.00 2.04 2.04; Ag 0.00 2.04 -2.04; Ag 0.00 -2.04 -2.04; Ag 2.04 -2.04 0.00; Ag -2.04 0.00 2.04; Ag 2.04 0.00 -2.04; Ag 0.00 -2.04 2.04; Ag -2.04 -2.04 0.00; Ag -2.04 0.00 -2.04; Ag 2.04 2.04 0.00; Ag 2.04 0.00 2.04; Ag -2.04 2.04 0.00"}}}, "compared": {"each route's highest saddle over the guest on its lowest site, eV": {"by vacancies": {"r²SCAN": 1.45, "PBEsol": 1.68, "RPBE": 1.17, "optB86b-vdW": 1.56}}}, "run_times": ["r²SCAN relaxation of the perfect supercell, in our DFT code (108 atoms): 87 s on 16 vCPUs (AMD EPYC).", "r²SCAN single points at the full cutoff, on the fine mesh with a search for lower electronic states, and on the coarse mesh, in our DFT code, 2 runs (108 atoms): 39 to 44 s each on one H100.", "single points in PBEsol, RPBE, optB86b-vdW, in our DFT code, 2 runs (108 atoms): 12 s each on one H100.", "relaxations of a reference crystal or molecule in each functional, in our DFT code, 4 runs (1 to 2 atoms): 11 to 16 s each on 8 vCPUs (AMD EPYC, Intel Xeon).", "a search for single sites' forms with the learned potential PET-MAD-S 1.6, which only proposes structures (108 atoms): 133 s on 4 vCPUs (AMD EPYC).", "r²SCAN relaxations of one site, in our DFT code (108 atoms): 139 s on 8 vCPUs (AMD EPYC 9755)."]}